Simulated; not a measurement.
{"formula": "Pd4AuSn", "space_group": "C2/m", "property": "plasma frequency and Fermi velocity", "method": {"name": "r²SCAN", "program": "The DFT code and BoltzTraP2 26.3.1", "known_error": "In our tests on 28 metals, its plasma frequencies missed the measured ones by 13% in the median and were mostly too high, most of all in the magnets Fe and FeSn, at 1.7 and 2.6 times the measured."}, "notes": ["BoltzTraP2 interpolated the bands from 1690 irreducible k-points. The sums over the Fermi surface are at 300 K, without spin–orbit coupling. The plasma frequency is Drude's, unscreened. All electrons are taken to have one mean free path λ, which isn't calculated. Correlations that make electrons heavier are left out."], "structure": {"cell": {"a": 8.88, "b": 3.937, "c": 5.812, "beta": 108.26}, "sites": [["Pd", "4i", 0.3338, 0, 0.1699], ["Pd", "4i", 0.3358, 0, 0.6655], ["Au", "2a", 0, 0, 0], ["Sn", "2c", 0, 0, 0.5]], "relaxed_in": "r²SCAN", "starting_structure": "a calculated one from the Alexandria database"}, "values": {"plasma_frequency_eV": 5.72, "rms_fermi_velocity_1e5_m_per_s": 7.3, "resistivity_times_mean_free_path_1e-16_ohm_m2": 11.6, "lowest_plasma_frequency_eV": 5.01, "highest_plasma_frequency_eV": 6.27, "resistivity_times_mean_free_path_along_best_axis_1e-16_ohm_m2": 10.3, "resistivity_times_mean_free_path_along_worst_axis_1e-16_ohm_m2": 13.7}, "ground_state": {"method": "r²SCAN", "program": "dft", "energy_above_hull_meV_per_atom": 42, "magnetic_order": "none"}, "notes_on_the_results": {"notes": ["The plasma frequency is 6.27 eV at 3° from a, 5.81 along b and 5.01 at 3° from the normal to the ab plane, with a root mean square of 5.72. On their own k-mesh, these sums have 0.38 states per eV and atom at the Fermi level.", "The resistivity times λ is 10.3 × 10⁻¹⁶ Ω m² at 7° from a, 11.3 along b and 13.7 at 7° from the normal to the ab plane, with a harmonic mean of 11.6."]}, "run_times": {"this_property": ["r²SCAN single point with band energies, 6 runs (6 atoms, 480 k-points): from 7 s (bands at 845 k-points) to 21 s (bands at 578 k-points) on 16 vCPUs (AMD EPYC), summing to 76 s.", "BoltzTraP2, band interpolation and Boltzmann transport, 3 runs (6 atoms, 4 bands): from 10 s (239 irreducible k-points) to 16 s (1,690 irreducible k-points) on 4 vCPUs, summing to 38 s.", "Together these used 23 vCPU-minutes."]}}